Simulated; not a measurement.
{"formula": "BaMn(PO4)2", "space_group": "C2/m", "property": "magnetic ordering temperature, exchange couplings and magnons", "method": {"name": "r²SCAN+U (U = 1.7 eV on Mn) fit to collinear orders' energies, with a classical Monte Carlo", "program": "The DFT code and UppASD 6.0.2", "known_error": "On oxides and fluorides with a U it was mostly too low, and came within a quarter of the measured ordering temperature for 7 of 9 in our first test but only 1 of 11 in a second, where it gave 0.1 to 2 times the measured one, and it was far too high for a ferromagnetic iodide."}, "notes": ["These values belong to the calculated collinear order, which may well not be the real one, and another order would have others.", "The couplings are from the energies of collinear orders, with the relaxed crystal held. 10 runs were made, in cells of up to 24 atoms. The k-meshes have 30 to 45 points.", "The model leaves out anisotropy, which can hold a collinear order against a small gain.", "The Curie–Weiss temperature is much rougher than an ordering temperature, and can have the wrong sign where couplings compete.", "A coupling's neighbours are the number of such pairs that an atom of its first site has, on average.", "With the same couplings, quantum spins S would have mean-field and Curie–Weiss temperatures (S + 1)/S times as large as these classical ones.", "With a U the couplings and magnons may still be too strong. Classical spins order too low, which can hide that in the temperature.", "The remaining notes are on the crystal's structure and ground state.", "In our tests on oxides, the gap in r²SCAN with a U missed measured ones by 0.5 eV on average, and was about as often too wide as too narrow.", "r²SCAN+U can choose the wrong magnetic order, or give one to a crystal that really has none."], "caution": "Some of these results are doubtful; see the notes after them.", "values": {"neel_temperature_K": 2.8, "mean_field_temperature_K": 19, "curie_weiss_temperature_K": -22, "model_keeps_the_order": false, "magnon_bandwidth_meV": null, "mean_spins_with_what_they_induce_μB": {"Mn": 3.0}, "chief_couplings": [{"pair": "Mn–Mn", "distance_Å": 4.74, "neighbours": 4, "spins": "half opposed", "J_meV": -0.2}, {"pair": "Mn–Mn", "distance_Å": 5.13, "neighbours": 2, "spins": "opposed", "J_meV": -2.39}, {"pair": "Mn–Mn", "distance_Å": 7.69, "neighbours": 2, "spins": "opposed", "J_meV": -0.07}, {"pair": "Mn–Mn", "distance_Å": 8.73, "neighbours": 4, "spins": "half opposed", "J_meV": 0.0}, {"pair": "Mn–Mn", "distance_Å": 9.24, "neighbours": 4, "spins": "parallel", "J_meV": 0.0}]}, "structure": {"cell": {"a": 7.984, "b": 5.127, "c": 7.693, "beta": 95.08}, "sites": [["Ba", "2a", 0, 0, 0], ["Mn", "2c", 0, 0, 0.5], ["P", "4i", 0.3703, 0, 0.6955], ["O", "4i", 0.2313, 0, 0.5466], ["O", "4i", 0.3175, 0, 0.8798], ["O", "8j", 0.0172, 0.2546, 0.3227]], "relaxed_in": "r²SCAN+U (U = 1.7 eV on Mn)", "starting_structure": "a calculated one, made by putting other elements into a structure from the Materials Project or the Crystallography Open Database and relaxing it with the learned potential PET-OMat"}, "ground_state": {"method": "r²SCAN+U", "program": "dft", "energy_above_hull_meV_per_atom": 0, "magnetic_order": "antiferromagnetic"}, "notes_on_the_results": {"notes": ["They are fitted to E = −Σ J e·e over pairs of unit vectors, so a positive J favours parallel spins. There are 5 couplings, out to 9.2 Å, which take in those of longer bonds. The fit has no separate term for 2 bonds within that reach. They have as many terms as there are energies, so nothing tests the fit.", "All of one atom's couplings add up to: Mn +4.90 meV. In such a sum each counts as positive where it favours this order. In the model, parallel spins lie 5.3 meV per spin above this order, with the structure held.", "Cooled in UppASD, the model ends in a spiral or canted state, 0.01 meV per spin below this order. That gain is 0.2% of the cooled state's energy. In that state the Mn–Mn pairs at 4.74 Å that are parallel in this order have a mean cosine of +0.17, and the Mn–Mn pairs at 4.74 Å that are opposed in this order have a mean cosine of −0.30.", "In a classical Monte Carlo (UppASD) the cooled state orders at 2.8 K, against 19 K in mean field. That state isn't the collinear order that was calculated, but is nearly level with it and has no net moment either, so its temperatures are taken for the crystal's. In one direction its order has next to no stiffness, since its layers or chains are hardly coupled or since couplings cancel, and a lone layer or chain of such spins never quite orders. So the Monte Carlo's figure is only an estimate: the temperature at which the order spreads across the finite sample that was simulated, or across one of its layers. Whether and where the real crystal orders would depend on its anisotropy and on quantum fluctuations, which are left out."]}, "run_times": {"this_property": ["r²SCAN+U single point, 6 runs (24 atoms, spin-polarised): from 8 s (32 k-points) to 14 s (45 k-points) on 16 vCPUs (AMD EPYC), summing to 68 s.", "r²SCAN+U single point, 4 runs (24 atoms, spin-polarised): from 19 s (30 k-points) to 31 s (32 k-points) on 4 vCPUs (AMD EPYC), summing to 94 s.", "UppASD, classical Heisenberg Monte Carlo temperature scan with the model's ground state and spin waves (2 spins and 16 couplings per cell, supercells of some thousands of spins): 20 s on 16 vCPUs (Intel Xeon).", "Together these used 30 vCPU-minutes."]}}